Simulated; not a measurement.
{"formula": "Zr2O", "space_group": "P-3m1", "property": "relaxed structure and formation energy", "method": {"name": "r²SCAN", "program": "dft", "known_error": "On oxides and halides in our tests, it missed measured formation enthalpies by 0.07 eV per atom and volumes by 1% on average. Its competing phases and elements may have used any of our builds. Put on one zero, their energies agreed within 0.13 meV per atom in nine of ten, but about one magnetic run in fifty ended in another state."}, "notes": ["A learned potential took the relaxation's first steps, and DFT finished it. No distortion of lower symmetry was looked for, except any that an order of spins or orbitals brings, so the crystal may be unstable against one.", "The hull is built from a list of measured and predicted phases of these elements, in the same method. Most of those were relaxed by a learned potential and then loosely by DFT, which in a few left the potential's cell as it was.", "In our tests the cohesive energies of 22 transition metals missed by 0.4 eV per atom on average, and a compound carries its elements' errors in proportion.", "The states at the Fermi level are averaged over about 0.1 eV.", "The formation energy is relative to ω-Zr (lower in r²SCAN than its usual form) and O₂ molecules."], "caution": "Some of these results are doubtful; see the notes after them.", "values": {"formation_energy_eV_per_atom": -1.912, "energy_above_hull_meV_per_atom": 73, "cohesive_energy_eV_per_atom": 6.65, "band_gap_eV": 0.0, "states_at_fermi_level_per_eV_per_atom": 0.28, "unenhanced_sommerfeld_coefficient_mJ_per_K2_per_mol_of_atoms": 0.66, "density_g_per_cm3": 6.83, "volume_Å3_per_atom": 16.09, "magnetic_order": "none", "dimensions_of_bonding": 3, "is_polar": false, "nearest_neighbours_Å": {"Zr–O": 2.32}, "neighbours": {"Zr": "3 O at 2.32 Å and 12 Zr (3 at 3.14 and 9 at 3.28 Å)", "O": "6 Zr at 2.32 Å [OZr₆ octahedron]"}, "lowest_mixture_of_other_formulas": [{"formula": "Zr3O", "space_group": "R-3c", "share_of_atoms": 0.667, "formation_energy_eV_per_atom": -1.52, "structure_is_from": "the Materials Project"}, {"formula": "ZrO", "space_group": "P-62m", "share_of_atoms": 0.333, "formation_energy_eV_per_atom": -2.905, "structure_is_by_analogy": true}], "energy_above_that_mixture_meV_per_atom": 70}, "structure": {"cell": {"a": 3.275, "c": 5.195}, "sites": [["Zr", "2d", "1/3", "2/3", 0.2584], ["O", "1a", 0, 0, 0]], "relaxed_in": "r²SCAN", "before_relaxation": {"source": "a calculated one from the Alexandria database", "space_group": "P-3m1", "cell": {"a": 3.303, "c": 5.202}, "sites": [["Zr", "2d", "1/3", "2/3", 0.2576], ["O", "1a", 0, 0, 0]]}}, "notes_on_the_results": {"notes": ["Through its 3 O, Zr shares edges with 3 Zr, and corners with 9 Zr (Zr–O–Zr 90 to 180°).", "The crystal lies 73 meV per atom above another structure of this formula, one from OQMD in space group P-31m. That structure has a formation energy of −1.985 eV per atom and 15.9 Å³ per atom, and is listed with 9 atoms in its primitive cell. On its own mesh of k-points, that structure's gap is zero in r²SCAN.", "The relaxed crystal is itself among the listed phases, one built by analogy with a form of Ti₂O.", "No lower state came from starting with parallel spins.", "Its electrons could fill whole bands, but these overlap the next by at least 1.18 eV."]}, "run_times": {"relaxation_and_ground_state": ["The learned potential PET-MAD, first guess at the structure, which DFT may not use (3 atoms): 12 s on 4 vCPUs (Intel Xeon).", "r²SCAN single point, 4 runs (3 atoms): from 4 s to 6 s (both of those: 756 k-points, spin-polarised, light settings) on 4 vCPUs (AMD EPYC), summing to 22 s.", "r²SCAN relaxation (3 atoms, 847 k-points, 6 steps): 7 s on 4 vCPUs (AMD EPYC).", "r²SCAN relaxation (3 atoms, 5,200 k-points, 5 steps): 10 s on 16 vCPUs (AMD EPYC).", "r²SCAN single point with band energies (3 atoms, 1,125 k-points, bands at 529 k-points): 15 s on 4 vCPUs (Intel Xeon).", "Together these used 6.4 vCPU-minutes."]}}